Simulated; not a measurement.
{"formula": "Mn3GaN", "space_group": "Pm-3m", "property": "plasma frequency and Fermi velocity", "method": {"name": "r²SCAN", "program": "The DFT code and BoltzTraP2 26.3.1", "known_error": "In our tests on 28 metals, its plasma frequencies missed the measured ones by 13% in the median and were mostly too high, most of all in the magnets Fe and FeSn, at 1.7 and 2.6 times the measured."}, "notes": ["BoltzTraP2 interpolated the bands from 322 irreducible k-points. The sums over the Fermi surface are at 300 K, without spin–orbit coupling, averaged over magnetic domains. The plasma frequency is Drude's, unscreened. All electrons are taken to have one mean free path λ, which isn't calculated. Correlations that make electrons heavier are left out.", "These are the figures of the magnetic order that is given, and can change much with that order.", "The remaining notes are on the crystal's structure and ground state.", "r²SCAN can give a metal moments that are too large, or that the real one lacks, and can choose the wrong order.", "r²SCAN's large moments on Mn made several metals' volumes over 5% too large in our tests."], "caution": "The crystal's structure or ground state is in some doubt; see the notes after the results.", "values": {"plasma_frequency_eV": 4.47, "rms_fermi_velocity_1e5_m_per_s": 4.29, "resistivity_times_mean_free_path_1e-16_ohm_m2": 11.4, "spin_polarisation_of_current_percent": 16}, "structure": {"cell": {"a": 3.993}, "sites": [["Mn", "3c", 0, 0.5, 0.5], ["Ga", "1a", 0, 0, 0], ["N", "1b", 0.5, 0.5, 0.5]], "relaxed_in": "r²SCAN", "starting_structure": "a measured one from the Crystallography Open Database"}, "ground_state": {"method": "r²SCAN", "program": "dft", "energy_above_hull_meV_per_atom": 0, "magnetic_order": "ferrimagnetic"}, "notes_on_the_results": {"notes": ["The mean plasma frequency is 3.41 eV for the majority spin and 2.89 eV for the minority spin, which add in squares. In these sums the two spins have 0.23 and 0.30 states per eV and atom, with root-mean-square velocities of 5.00 and 3.68 × 10⁵ m/s. With one relaxation time, the current's spin polarisation is 16%, in favour of the majority spin.", "The remaining notes are on the crystal's structure and ground state.", "Its volume ends 8% larger than in the measured structure from which it began, which is beyond the usual error.", "A non-collinear magnetic order, of which none was calculated, is likely to be lower."]}, "run_times": {"this_property": ["r²SCAN single point with band energies (5 atoms, 1,372 k-points, bands at 115 k-points, spin-polarised): 35 s on 4 vCPUs (AMD EPYC).", "r²SCAN single point with band energies, 2 runs (5 atoms, 1,372 k-points, spin-polarised): 9 s (bands at 322 k-points) and 15 s (bands at 320 k-points) on 16 vCPUs (AMD EPYC).", "BoltzTraP2, band interpolation and Boltzmann transport, 2 runs (5 atoms): 8 s (7 bands, 115 irreducible k-points) and 9 s (8 bands, 322 irreducible k-points) on 4 vCPUs (Intel Xeon).", "Together these used 9.9 vCPU-minutes."]}}